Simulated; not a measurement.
{"formula": "CsAmS2", "space_group": "R-3m", "property": "plasma frequency and Fermi velocity", "method": {"name": "r²SCAN+rVV10", "program": "The DFT code and BoltzTraP2 26.3.1", "known_error": "In our tests on 28 metals, its plasma frequencies missed the measured ones by 13% in the median and were mostly too high, most of all in the magnets Fe and FeSn, at 1.7 and 2.6 times the measured."}, "notes": ["BoltzTraP2 interpolated the bands from 512 irreducible k-points. The sums over the Fermi surface are at 300 K, without spin–orbit coupling. The plasma frequency is Drude's, unscreened. All electrons are taken to have one mean free path λ, which isn't calculated. Correlations that make electrons heavier are left out.", "In reality an actinide's 5f bands are much changed by spin–orbit coupling and by correlation, which are left out, so these figures are only a rough guide wherever those bands reach the Fermi level.", "These are the figures of the magnetic order that is given, and can change much with that order.", "The remaining notes are on the crystal's structure and ground state.", "Nearly all the compounds of Am from which the hull is built are copies of like elements' compounds, so a missing competing phase is likelier than usual.", "A partly filled 5f shell has several states in r²SCAN, and a calculation can end in one that is up to 0.1 eV per atom above the lowest, with another gap and another ranking of the magnetic orders. In our tests against measurement, r²SCAN bound trivalent americium too weakly, by about 0.8 eV for each Am atom, and tetravalent by 0.4. So it can make americium divalent where it really isn't.", "The ground state's moments on americium are the spins alone, without the orbital moments that spin–orbit coupling brings. In trivalent americium, the usual kind, the orbital moment cancels the spin, so americium may really have no moment.", "r²SCAN puts the filled 5f levels of americium too high and the empty ones too low, which can close a gap, and then makes its magnetic order unreliable.", "r²SCAN+rVV10 can give a metal moments that are too large, or that the real one lacks, and can choose the wrong order."], "caution": "The crystal's structure or ground state is in some doubt; see the notes after the results.", "structure": {"cell": {"a": 4.184, "c": 23.797}, "sites": [["Cs", "3a", 0, 0, 0], ["Am", "3b", 0, 0, 0.5], ["S", "6c", 0, 0, 0.2273]], "relaxed_in": "r²SCAN+rVV10", "starting_structure": "a guess, made by putting other elements into another crystal's structure, with its cell estimated from like compounds, by learned potentials and a fit to DFT's volumes"}, "values": {"plasma_frequency_eV": 1.29, "rms_fermi_velocity_1e5_m_per_s": 1.75, "resistivity_times_mean_free_path_1e-16_ohm_m2": 61.1, "lowest_plasma_frequency_eV": 0.3, "highest_plasma_frequency_eV": 1.57, "resistivity_times_mean_free_path_along_best_axis_1e-16_ohm_m2": 42.4, "resistivity_times_mean_free_path_along_worst_axis_1e-16_ohm_m2": 506, "spin_polarisation_of_current_percent": 100}, "ground_state": {"method": "r²SCAN+rVV10", "program": "dft", "energy_above_hull_meV_per_atom": 0, "magnetic_order": "ferromagnetic", "kind_of_order_is_decided_in_this_method": false}, "notes_on_the_results": {"notes": ["The plasma frequency is 1.57 eV in the ab plane and 0.30 along c, with a root mean square of 1.29.", "The resistivity times λ is 42.4 × 10⁻¹⁶ Ω m² in the ab plane and 506 along c, with a harmonic mean of 61.1.", "The mean plasma frequency is 1.29 eV for the majority spin and 0.00 eV for the minority spin, which add in squares. In these sums the two spins have 0.62 and 0.00 states per eV and atom. With one relaxation time, the current's spin polarisation is 100%, in favour of the majority spin.", "The remaining notes are on the crystal's structure and ground state.", "The magnetic order is undecided, since the lowest states are too close to rank with confidence."]}, "run_times": {"this_property": ["r²SCAN+rVV10 single point with band energies, 5 runs (4 atoms, 2,048 k-points, spin-polarised): from 16 s (bands at 80 k-points) to 56 s (bands at 512 k-points) on 16 vCPUs, summing to 2.6 min.", "BoltzTraP2, band interpolation and Boltzmann transport, 3 runs (4 atoms, 3 bands): from 3 s (80 irreducible k-points) to 3 s (512 irreducible k-points) on 4 vCPUs (AMD EPYC), summing to 9 s.", "Together these used 42 vCPU-minutes."]}}